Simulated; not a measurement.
{"formula": "YP3O9", "space_group": "P2_1/m", "property": "surface energy and band edges", "of": {"face": "(0 0 1)", "termination": "YO, with O at 0.43 Å and 2 O at 0.74 Å beneath it as cut"}, "method": {"name": "r²SCAN on a slab, with HSE06 for the band edges that are marked so", "program": "dft", "known_error": "In our tests on ten faces, ionisation energies were on average 0.4 eV off in HSE06 and 0.8 in r²SCAN, and up to 1.1 and 1.7 too low (MgO), and seven faces' affinities 0.3 and 0.4 eV off on average, and up to 0.9 and 1.2; the surface energy is untested."}, "notes": ["The band edges are the crystal's own, and leave out the face's states in the gap.", "The cut breaks 5.9 Y–O (2.23 Å) bonds per nm², for the two new faces together.", "The slab is bare and stoichiometric. A learned potential (PET-OMat) chose its cut and starting positions, from which r²SCAN relaxed it, with its middle held. A reconstruction may have been missed.", "The remaining notes are on the crystal's structure and ground state.", "The gap in r²SCAN is typically 20 to 30% too narrow, by our tests."], "caution": "Some of these results are doubtful; see the notes after them.", "structure": {"cell": {"a": 7.008, "b": 9.714, "c": 11.047, "beta": 91.86}, "sites": [["Y", "2e", 0.1731, 0.25, 0.4633], ["Y", "2e", 0.3117, 0.25, 0.9815], ["P", "2e", 0.6851, 0.25, 0.3727], ["P", "2e", 0.8224, 0.25, 0.8949], ["P", "4f", 0.2663, 0.0102, 0.2326], ["P", "4f", 0.3271, 0.0339, 0.716], ["O", "2e", 0.4904, 0.25, 0.4228], ["O", "2e", 0.626, 0.25, 0.9424], ["O", "2e", 0.8524, 0.25, 0.4595], ["O", "2e", 0.989, 0.25, 0.9816], ["O", "4f", 0.1492, 0.0864, 0.32], ["O", "4f", 0.151, 0.6251, 0.1974], ["O", "4f", 0.2292, 0.0911, 0.6057], ["O", "4f", 0.2804, 0.0902, 0.8363], ["O", "4f", 0.2959, 0.6279, 0.723], ["O", "4f", 0.3279, 0.0839, 0.122], ["O", "4f", 0.449, 0.5503, 0.3052]], "relaxed_in": "r²SCAN", "starting_structure": "a measured one from the Crystallography Open Database", "slab": {"atoms": 104, "thickness_A": 22.1, "surface_cell": {"a": 7.01, "b": 9.71, "gamma": 90.0}}}, "values": {"surface_energy_J_per_m2": 0.84, "ionisation_energy_eV": 7.26, "electron_affinity_eV": 0.62, "ionisation_energy_hse06_eV": 8.1, "electron_affinity_hse06_eV": 0.31, "gap_at_face_eV": 4.59, "filled_surface_states_above_valence_top_eV": 0.9, "empty_surface_states_below_conduction_bottom_eV": 1.14, "tensile_surface_stress_averaged_over_directions_N_per_m": -0.1, "outer_atoms_move_out_from_slab_middle_A": {"O": -0.08, "Y": -0.32}}, "ground_state": {"method": "r²SCAN", "program": "dft", "energy_above_hull_meV_per_atom": 0, "magnetic_order": "none"}, "notes_on_the_results": {"notes": ["The gap is wider than any in our tests, so the band edges may be off by more than in those.", "Another cut of this face gives 0.82 J/m²."]}, "run_times": {"this_property": ["The learned potential PET-OMat, first guess at the structure, which DFT may not use (52 atoms): 16 s on 4 vCPUs (AMD EPYC).", "The learned potential PET-OMat, screening and relaxations of candidate slabs, 4 runs: from 4.7 min (at most 128 atoms, 1 face) to 31 min (at most 200 atoms, 6 faces) on 16 vCPUs, summing to 62 min.", "r²SCAN relaxation in a fixed cell, 10 runs (cell with vacuum): from 25 s (52 atoms, 6 k-points, 6 steps) to 2.0 min (156 atoms, 4 k-points, 10 steps) on 16 vCPUs (AMD EPYC), summing to 12 min.", "r²SCAN single point, 16 runs: from 13 s (52 atoms, 24 k-points) to 82 s (156 atoms, 6 k-points, cell with vacuum) on 16 vCPUs, summing to 9.2 min.", "r²SCAN single point, 2 runs (52 atoms, 4 k-points, cell with vacuum): 31 to 32 s each on 4 vCPUs (AMD EPYC).", "r²SCAN single point with band energies, 6 runs: from 9 s (52 atoms, 12 k-points, bands at 1 k-point) to 2.5 min (156 atoms, 6 k-points, bands at 12 k-points, cell with vacuum) on 16 vCPUs (AMD EPYC), summing to 8.9 min.", "HSE06 single point with band energies (52 atoms, 12 k-points, bands at 1 k-point): 28 s on 32 vCPUs (AMD EPYC).", "HSE06 single point, 5 runs (cell with vacuum): from 56 s (52 atoms, 4 k-points) to 3.2 min (104 atoms, 4 k-points) on 16 vCPUs (AMD EPYC), summing to 8.5 min.", "Together these used 27 vCPU-hours.", "These runs were for 5 cuts of its faces together."]}}